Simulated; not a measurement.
{"formula": "PdGeF6", "space_group": "P-31c", "property": "relaxed structure and formation energy", "method": {"name": "r²SCAN", "program": "dft", "known_error": "On oxides and halides in our tests, it missed measured formation enthalpies by 0.07 eV per atom and volumes by 1% on average. Its competing phases and elements may have used any of our builds. Put on one zero, their energies agreed within 0.13 meV per atom in nine of ten, but about one magnetic run in fifty ended in another state."}, "notes": ["A learned potential took the relaxation's first steps, and DFT finished it. No distortion of lower symmetry was looked for, except any that an order of spins or orbitals brings, so the crystal may be unstable against one.", "The hull is built from a list of measured and predicted phases of these elements, in the same method. Most of those were relaxed by a learned potential and then loosely by DFT, which in a few left the potential's cell as it was.", "In our tests the cohesive energies of 22 transition metals missed by 0.4 eV per atom on average, and a compound carries its elements' errors in proportion.", "The formation energy is relative to fcc Pd (ferromagnetic in r²SCAN, unlike the real metal; the moments lower that metal by about 10 meV per Pd atom), diamond Ge and F₂ molecules.", "r²SCAN can choose the wrong magnetic order, or give one to a crystal that really has none."], "caution": "Some of these results are doubtful; see the notes after them.", "structure": {"cell": {"a": 4.915, "c": 9.289}, "sites": [["Pd", "2c", "1/3", "2/3", 0.25], ["Ge", "2b", 0, 0, 0], ["F", "12i", 0.0129, 0.3063, 0.6121]], "relaxed_in": "r²SCAN", "before_relaxation": {"source": "a calculated one from the Alexandria database", "space_group": "P-31c", "cell": {"a": 5.017, "c": 9.425}, "sites": [["Pd", "2c", "1/3", "2/3", 0.25], ["Ge", "2b", 0, 0, 0], ["F", "12i", 0.0078, 0.3037, 0.6122]]}}, "values": {"formation_energy_eV_per_atom": -2.188, "energy_above_hull_meV_per_atom": 10, "cohesive_energy_eV_per_atom": 3.84, "band_gap_eV": 2.5, "gap_is_direct": false, "least_direct_gap_eV": 2.51, "density_g_per_cm3": 5.01, "volume_Å3_per_atom": 12.14, "magnetic_order": "antiferromagnetic", "kind_of_order_is_decided_in_this_method": true, "net_moment_μB_per_formula_unit": 0.0, "dimensions_of_bonding": 3, "is_polar": false, "nearest_neighbours_Å": {"Ge–F": 1.81, "Pd–F": 2.19}, "neighbours": {"Pd": "6 F at 2.19 Å [PdF₆ octahedron, angles 87 to 95°]", "Ge": "6 F at 1.81 Å [GeF₆ octahedron]", "F": "1 Ge at 1.81 Å and 1 Pd at 2.19 Å (Ge–F–Pd 133°)"}, "shortest_distances_of_other_pairs_Å": {"Pd–Ge": 3.67}, "lowest_mixture_of_other_formulas": [{"formula": "GeF4", "space_group": "Cmce", "share_of_atoms": 0.625, "formation_energy_eV_per_atom": -2.532, "structure_is_from": "our own calculations"}, {"formula": "PdF2", "space_group": "Pa-3", "share_of_atoms": 0.375, "formation_energy_eV_per_atom": -1.412, "structure_is_from": "the Materials Project"}], "energy_above_that_mixture_meV_per_atom": -76}, "notes_on_the_results": {"notes": ["Through its 6 F, Pd shares corners with 6 Ge. Through its 6 F, Ge shares corners with 6 Pd.", "The crystal lies 10 meV per atom above another structure of this formula, one from Alexandria in space group R-3. That structure has a formation energy of −2.198 eV per atom and 12.5 Å³ per atom, and is listed with 8 atoms in its primitive cell. On its own mesh of k-points, that structure's gap is 2.3 eV in r²SCAN (a full calculation may find another magnetic order, and a gap that differs by about 1 eV).", "The GeF₄ in the mixture lies 4 meV per atom below a measured form, which is in space group I-43m (COD 1530188).", "The PdF₂ in the mixture lies 2 meV per atom below its usual form, which is in space group P4_2/mnm (COD 2310524).", "The band gap is indirect, from A to a point near k = (0.33, 0.33, 0.22). The least direct gap lies at a point near k = (0.33, 0.33, 0.31). Here k is in the reciprocal axes of the conventional cell.", "Without a U, the gap in r²SCAN of a compound with moments on an open d shell can be several times too narrow."]}, "run_times": {"relaxation_and_ground_state": ["The learned potential PET-MAD, first guess at the structure, which DFT may not use (16 atoms): 14 s on 4 vCPUs (AMD EPYC).", "r²SCAN single point, 7 runs (16 atoms): from 8 s (75 k-points, light settings) to 17 s (108 k-points, spin-polarised, light settings) on 4 vCPUs, summing to 94 s.", "r²SCAN single point, 6 runs (spin-polarised): from 8 s (32 atoms, 54 k-points, light settings) to 13 s (16 atoms, 256 k-points) on 16 vCPUs (AMD EPYC), summing to 61 s.", "r²SCAN relaxation (16 atoms, 75 k-points, spin-polarised, 6 steps): 10 s on 16 vCPUs (AMD EPYC).", "r²SCAN single point with band energies, 3 runs (16 atoms, 256 k-points, spin-polarised): from 15 s (bands at 15 k-points) to 20 s (bands at 55 k-points) on 16 vCPUs (AMD EPYC), summing to 51 s.", "Together these used 40 vCPU-minutes."]}}